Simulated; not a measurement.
{"step": "Ir(CH2CHCHCH2)* + O* → Ir* + CH2CHCH(CH2)O*", "face": "Ir(111)", "about": "Part of a network of reactions for the thermal atomic layer deposition of Ir on itself. The slab was cut from the crystal at rev-vdW-DF2's lattice (a = 3.859 Å), and is 11.1 Å thick, with its lowest 67% of atoms held. In rev-vdW-DF2's tests of this slab with Cl, CO and an adatom, a finer k-mesh than the energies' moved an energy of adsorption by up to 0.02 eV (1.0%), a wider cell (where the site was the same) by 0.05 eV (2.3%), and more held layers by 0.06 eV (2.9%), where the percentages are of those energies' mean size.", "method": "Plane-wave PAW DFT in our DFT code. rev-vdW-DF2 made the structures and vibrations, from starts that learned potentials proposed, and r²SCAN+rVV10, optB88-vdW and RPBE are single points on those structures. optB88-vdW is close kin to rev-vdW-DF2, so their agreement shows little, and RPBE has no dispersion, so it binds large fragments too weakly. A star marks what is adsorbed. Each fragment is alone in its cell on a clean face, where a film that grows is crowded and rough. Energies are electronic, with no zero-point energy unless they say so. The slab is Ir96, with its lowest 64 atoms held, in a cell of 1.03 nm² by 30 Å, with a dipole correction. Its k-mesh is 2×2 shifted for structures and 3×3 shifted for energies, which are extrapolated from a Gaussian smearing of 0.2 eV. Each energy had a search for lower electronic states. rev-vdW-DF2's also tested for a magnet, and the other methods have spin only where it found one. Wavenumbers are with the slab held still, so by the reduced mass the stretch of a bond to one of its atoms is too low, by up to about half where that atom is much the lighter. Reactants and products are each at their lowest found, and apart, from runs that aren't among those timed here. Atoms count as bonded within 1.22 times the sum of their covalent radii plus 0.1 Å, and hollows of different stacking aren't told apart.", "search": "The learned potential PET-MAD began 64 scans, and refined the lowest, which it also tried at 24 other places. Another learned potential climbed from 32 copies of the lowest tops. DFT tried 1 of the lowest paths, and a lower one may exist. Moves between sites and conformers are taken to be faster than the step. One calculator jumped between all these structures, which is the likely cause of any warning on its trajectory's energy.", "known_errors": ["Against 15 barriers of small molecules on Ru, Rh, Ir and NiAl, derived from measurements (three are those of functionals that match molecular beams, one of them RPBE), the mean absolute error was 0.41 eV (46% of the mean size) in rev-vdW-DF2, 0.50 (55%) in r²SCAN+rVV10, 0.35 (39%) in optB88-vdW and 0.16 (18%) in RPBE. On average rev-vdW-DF2 put the 7 from the gas 0.56 eV (77%) too low, the 5 splittings on the surface 0.29 eV (31%) too low and the 3 recombinations 0.28 eV (22%) too high. In rev-vdW-DF2, 29 differences between them of over 0.2 eV (0.87 on average) were 58% off, and 86% had the right sign. So rev-vdW-DF2 missed our pass mark (0.2 eV and 25%, with differences under 50% off and 85% right in sign). RPBE met it. Trends between faces are barely tested. No measured case had a halogen, a precursor or a large ligand, or was on Mo or a silicide.", "In all 26 whole reactions that were checked against tabulated enthalpies (of metal halides, carbonyls and RuO₄), all four methods put the way from the gaseous precursor to the film too far uphill, by a mean 1.6 to 1.9 eV a molecule (47% to 57% of the mean size). Their spread doesn't show this error, and how it's shared among the steps is unknown.", "A random 162 steps were searched again on PET-MAD alone, about three times as hard and from another seed. In rev-vdW-DF2 its top was over 0.1 eV lower (about 14% of a typical barrier) in 24, and that much higher in 11. Only 10 of the lower ones were converged saddles that lead to the products, and those were at most 0.5 eV lower.", "As a test of the program alone, VASP made r²SCAN+rVV10 single points on the same structures for 1099 steps of smaller fragments without spin. Its barriers differed from our DFT code's by a mean 0.004 eV (0.6% of their mean size), and by at most 0.03."], "outcome": "The top is a saddle that was converged on DFT's forces, with a negative curvature along its mode. DFT relaxations from its two sides gave the structures before and after it. Those could stop at 0.05 eV/Å, so either may be a shelf and no true minimum. It's the highest point of a path of several stages, not all of which DFT followed.", "top_above_the_reactants_eV": {"r²SCAN+rVV10": 2.13, "optB88-vdW": 1.86, "RPBE": 2.28}, "reaction_energy_eV": {"rev-vdW-DF2": 0.82, "r²SCAN+rVV10": 0.89, "optB88-vdW": 0.85, "RPBE": 1.4, "range": "0.58 eV, 59% of their mean size (0.07 eV without RPBE)", "signs": "agree"}, "rates": {"about": "By transition-state theory, at kT/h over the highest in free energy of the top and the two sides, with no tunnelling, diffusion or count of equivalent paths. Where two fragments meet, a constant is per site, and is to be multiplied by both coverages. The adsorbate's atoms vibrate harmonically on a rigid slab, with imaginary modes and those under 50 cm⁻¹ raised to that, which understates the entropy of what is loosely bound.", "°C": [200, 300, 400], "forward": {"rev-vdW-DF2_zero_point_change_to_the_top_eV": -0.05, "rev-vdW-DF2_prefactor_over_the_top_at_300_°C_per_s": "2.1e+12", "log10_rate_constant_per_s": {"rev-vdW-DF2": [-7.8, -4.2, -1.7], "r²SCAN+rVV10": [-9.8, -5.9, -3.2], "optB88-vdW": [-6.9, -3.5, -1.2], "RPBE": [-11.5, -7.3, -4.4], "range": [4.6, 3.8, 3.2], "range_without_RPBE": [2.9, 2.4, 2.0]}}, "backward": {"rev-vdW-DF2_zero_point_change_to_the_top_eV": -0.07, "rev-vdW-DF2_prefactor_over_the_top_at_300_°C_per_s": "9.7e+13", "log10_rate_constant_per_s": {"rev-vdW-DF2": [2.8, 4.8, 6.3], "r²SCAN+rVV10": [1.4, 3.7, 5.3], "optB88-vdW": [3.8, 5.7, 7.0], "RPBE": [5.2, 6.8, 8.0], "range": [3.8, 3.1, 2.7], "range_without_RPBE": [2.4, 2.0, 1.7]}}}, "in_rev-vdW-DF2": {"apart": {"Ir(CH2CHCHCH2)*": "Ir to 3 Ir", "O*": "O to 3 Ir", "Ir*": "Ir to 3 Ir", "CH2CHCH(CH2)O*": "C to 1 Ir (×3); O to 1 Ir"}, "along_the_path": {"before": {"eV_against_the_top_on_the_structures_mesh": -0.11, "parting_Ir1–C9_Å": 2.11, "forming_C7–O12_Å": 2.43, "bonded": "Ir to 3 Ir; C to 1 Ir; O to 1 Ir"}, "top": {"eV_against_the_top_on_the_structures_mesh": 0.0, "parting_Ir1–C9_Å": 2.1, "forming_C7–O12_Å": 2.03, "bonded": "Ir to 3 Ir; C to 1 Ir; O to 1 Ir"}, "after": {"eV_against_the_top_on_the_structures_mesh": -0.81, "parting_Ir1–C9_Å": 2.08, "forming_C7–O12_Å": 1.47, "bonded": "Ir to 3 Ir; C to 1 Ir (×2); O to 1 Ir"}}, "at_the_top": {"bonds_to_the_slab_Å": {"Ir1–Ir(s)": [2.4, 2.54, 2.7], "C2–Ir(s)": [2.23], "O12–Ir(s)": [1.96]}, "own_bonds_Å": {"C2–C5": 1.42, "C5–C7": 1.41, "Ir1–C9": 2.1, "C7–C9": 1.47, "Ir1–O12": 2.09}, "bader_charge_e": -0.3, "bader_charges_e": {"Ir1": 0.34, "C2": -0.1, "C5": -0.01, "C7": 0.08, "C9": -0.14, "O12": -0.71}, "work_function_eV": {"clean": 5.75, "with_it": 4.76}, "d_band_centre_of_the_bonded_atoms_when_clean_eV": -2.13, "largest_move_of_a_slab_atom_Å": 0.2, "wavenumbers_cm-1": "265i 58 71 92 113 146 182 240 277 327 345 412 427 530 543 642 744 818 884 935 970 981 1034 1062 1152 1231 1360 1395 1418 1459 2935 2977 2996 3040 3057 3073", "structure_Å": "Ir1 0.00 0.00 1.92; C2 -3.74 -1.59 2.32; H3 -4.74 -2.05 2.43; H4 -2.94 -2.31 2.51; C5 -3.59 -0.29 2.89; H6 -4.49 0.34 2.94; C7 -2.42 0.24 3.46; H8 -2.57 1.16 4.03; C9 -1.14 -0.44 3.63; H10 -1.17 -1.54 3.58; H11 -0.58 -0.10 4.52; O12 -1.62 1.33 1.94; Ir(s) -1.00 -0.99 -0.03; Ir(s) 0.49 1.59 0.01; Ir(s) 1.81 -0.89 0.12; Ir(s) -3.69 -0.92 0.20; Ir(s) -2.30 1.49 0.11"}}, "run_times": ["a search for a fragment's poses with the learned potential PET-MAD (107 atoms): 844 s on 16 vCPUs (Intel Xeon).", "a search for a step's saddles with the learned potential PET-MAD (108 atoms): 4,948 s on 16 vCPUs (AMD EPYC).", "rev-vdW-DF2 search for a saddle and its ends in our DFT code, with the learned potential PET-MAD choosing the steps (108 atoms): 725 s on 16 vCPUs (AMD EPYC).", "rev-vdW-DF2 relaxation of a slab in our DFT code (96 atoms): 58 s on 16 vCPUs (AMD EPYC).", "rev-vdW-DF2 single point on a slab in our DFT code, with a search for lower electronic states, 3 runs (96 to 108 atoms): 37 to 518 s each on 16 vCPUs (AMD EPYC).", "r²SCAN+rVV10 single point on a slab in our DFT code, with a search for lower electronic states, 2 runs (96 to 108 atoms): 276 to 577 s each on 16 vCPUs (AMD EPYC, Intel Xeon).", "optB88-vdW single point on a slab in our DFT code, with a search for lower electronic states, 2 runs (96 to 108 atoms): 70 to 79 s each on 16 vCPUs (AMD EPYC).", "RPBE single point on a slab in our DFT code, with a search for lower electronic states, 2 runs (96 to 108 atoms): 52 to 121 s each on 16 vCPUs (AMD EPYC).", "searches for saddles and their ends with a learned potential, and not DFT (108 atoms): 19 s on one shared H100.", "rev-vdW-DF2 force constants of an adsorbate by finite differences in our DFT code, 2 runs (108 atoms): 2,892 to 3,687 s each on 16 vCPUs (Intel Xeon)."]}